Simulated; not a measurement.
{"formula": "BaBi2O6", "space_group": "P-31m", "property": "point defect", "of": {"defect": "interstitial Ba"}, "method": {"name": "HSE06 supercell at one k-point, with the atoms held where r²SCAN left them after a search in PBEsol, and corrected for its size", "program": "VASP 6.6.1, with our DFT code for the band gap and the permittivities, and pydefect 0.10.1 for the correction", "known_error": "This sort of defect wasn't checked systematically, but donors' levels deeper than 0.1 eV were 0.3 eV from measured ones on average, and anion vacancies' 0.5 eV."}, "notes": ["Charges from +2 to 0 were calculated, in a supercell of 54 atoms whose images lie 9.7 Å apart. There, at one mean-value k-point, away from Γ, VASP relaxed seven defect structures with PBEsol, and then, with r²SCAN, the best at each charge that the defect held. A relaxation stops, often at its first step in the second functional, once it is predicted to gain under 4 meV more in the first or 8 meV in the second, and that gain is counted. One that runs out of steps may have up to 50 meV left. The size correction (after Kumagai and Oba) uses a static permittivity of 8.3 to 13.0 by axis.", "Only its likeliest places were calculated, so a lower one may have been missed. Only the nearest neighbours are listed, so longer bonds may be left out.", "In such a compound of Bi, HSE06's gap may be too wide as well as too narrow, and the levels' depths err with it.", "The remaining notes are on the crystal's structure and ground state.", "The gap in r²SCAN is typically 20 to 30% too narrow, by our tests."], "caution": "Some of these results are doubtful; see the notes after them.", "structure": {"cell": {"a": 5.606, "c": 5.779}, "sites": [["Ba", "1a", 0, 0, 0], ["Bi", "2d", "1/3", "2/3", 0.5], ["O", "6k", 0.3805, 0, 0.295]], "relaxed_in": "r²SCAN", "starting_structure": "a calculated one, made by putting other elements into a structure from the Materials Project or the Crystallography Open Database and relaxing it with the learned potential PET-OMat"}, "values": {"host_band_gap_eV": 2.82, "stable_charges": null, "transition_levels": [{"charges": "+2/+1", "above_valence_band_eV": null, "below_conduction_band_eV": null}, {"charges": "+1/0", "above_valence_band_eV": null, "below_conduction_band_eV": null}]}, "ground_state": {"method": "r²SCAN", "program": "our DFT code", "energy_above_hull_meV_per_atom": 0, "magnetic_order": "none"}, "notes_on_the_results": {"notes": ["VASP then ran HSE06 on two of the defect's structures and on the perfect cell, with the atoms held. Those are the states that were stable in r²SCAN or might become so, and the hybrid hasn't tested any other charge. The valence-band top is the perfect cell's highest level, moved by r²SCAN's step from its k-point to the true top, and the gap of 2.8 eV is HSE06's by our DFT code. These values leave out spin–orbit coupling, which widens the ground state's gap by 0.03 eV.", "As the Fermi level rises through the gap, the defect's charge seems to go from +2 to +1, then 0. (+2/+1) isn't settled: at a charge of +1, the search for a trapped electron found only one that has at most a quarter of its orbital on any one atom, and whose depth this method can't give. Such a carrier can still be a small polaron that one atom shares with its neighbours. By r²SCAN or r²SCAN+rVV10, with the self-interaction taken out, most that we examined had over two thirds of their orbital on seven atoms. (+1/0) isn't settled: at a charge of +1, the search for a trapped electron found only one that has at most a quarter of its orbital on any one atom, and whose depth this method can't give. It isn't known whether the defect can turn negative.", "Counting from the valence-band top, the study from r²SCAN's energies, in the same gap, has (+2/+1) not settled; (+1/0) not settled. Not all of that study's levels are settled.", "At a charge of +2, it has 6 O at 2.60 to 2.63 Å.", "In HSE06 some of the charge is in a band at a charge of +1, so that state is left out.", "These further numbers aren't settled. A state at a charge of +1 isn't counted, since some of the charge is in a band. If it is counted, then by HSE06's own states, at +2 and +1, (+2/+1) lies 0.13 eV below the conduction-band bottom. The energy of an electron in a wide orbital depends on the cell. At its one k-point, the perfect crystal's lowest empty level lies 0.41 eV above the conduction-band bottom, and the electron gains up to 0.14 eV by exchange with itself.", "The remaining notes are on the crystal's structure and ground state.", "Learned potentials relaxed some other structures of this formula and put them higher, and DFT didn't calculate them, so one may still be lower."]}, "run_times": {"this_property": ["Our DFT code, HSE06 single point with band energies (9 atoms, 4×4×4 k-mesh, bands at 2 k-points): 25 s on 16 vCPUs (AMD EPYC).", "Our DFT code, r²SCAN single point with band energies (9 atoms, 5×5×5 k-mesh, bands at 4 k-points): 10 s on 4 vCPUs (AMD EPYC).", "Our DFT code, r²SCAN DFPT Γ-point phonons, permittivity and Born charges with their ground state (9 atoms, 5×5×5 k-mesh, further k-points of its own for the field's response): 27 s on 16 vCPUs (AMD EPYC).", "pydefect, finite-size charge corrections, 12 runs: 2 to 3 s each on 4 vCPUs, summing to 29 s.", "Its runs, timed or not, include those on the perfect crystal, and the semilocal search for the defect's structures."]}}